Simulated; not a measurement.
{"material": "amorphous SiO₂/largely crystalline HfO₂ with an oxide layer of 50% Ac and 50% Ce, at 3.6×10¹⁴ cations/cm²", "family": "thinner and thicker dipole layers between amorphous silica and largely crystalline hafnia", "design": {"dopant": "Ce", "codopant": "Ac", "share": 50, "cations": 4}, "added_cations_1e14_per_cm2": {"Ac": 1.81, "Ce": 1.81}, "method": "Learned potentials made this structure. NEP89 quenched the two films, and PET-MAD relaxed them, and then, with every mass set to 25 u, melted the middle of the stack at 5000 K, held it at 3200 K for 4.5 ps, cooled it to 1400 K in 9 ps and then to 100 K, and relaxed it. r²SCAN at 500 eV (PAW, Γ point, dipole correction) then relaxed it for up to 12 steps, towards 0.12 eV/Å. Atoms tagged 0 stayed where the potentials put them, and those tagged 2 moved as one body. The undoped stacks' and crystalline oxides' values were calculated beforehand in the DFT code, with the same PAW files. A threshold shift is the vacuum step of a blank, which is the same stack with a layer of HfO₂, less this stack's. The blank's layer has as many cations as this one. What HSE06 adds to the blank is taken from a blank with eight. No cell was tested for whether bonds still join the silica to the hafnia.", "check_against_measurements": "At this dose the method failed its check. With La, Al and Y, mean shifts from the blank were 0.165 V off, where predicting no shift gives 0.166, though the three came out in the measured order. From the stack with no layer, which wasn't the check's zero, they were 0.05 V off. The measured values were interpolated or scaled from other doses, and the other elements and quantities are unchecked at this one. No measured shift was compared for Ac. No measured shift was compared for Ce.", "limits": "There is no silicon channel, gate metal or fixed charge, and the layer was put at the interface by hand. The potentials have no explicit long-range electrostatics. PET-MAD's energies favour large dipoles more than r²SCAN's do, so it probably exaggerates differences between layers. The slab's free faces can set its gap. The melt's height is fixed by an assumed volume for each oxide, which the added thickness mostly repeats.", "note": "This is one small glass. Its step scatters from glass to glass by 0.6 to 1.2 V, depending on the layer, so only the mean of many is a prediction. A state's shares are as the DFT code divides it among the atoms, and another division would give other shares.", "zero_of_the_shifts": "The blank only adds HfO₂ to HfO₂, which should shift nothing, yet its vacuum step lies 0.21 ± 0.05 V from that of the stack with no layer, for an unknown cause. So the zero of these shifts is unsure by about that much, and those from the blank were mostly more negative than the measured ones.", "threshold_shift_of_all_cells_V": {"mean": -0.385, "standard_error": 0.079, "cells": 124, "mean_from_the_stack_with_no_layer": -0.179}, "r2SCAN": {"vacuum_step_hafnia_less_silica_eV": -1.523, "slab_gap_eV": 1.562, "highest_filled_state_shares": {"O": 0.81, "Si": 0.01, "Hf": 0.01, "Ce": 0.16, "Ac": 0.02}, "lowest_empty_state_shares": {"O": 0.03, "Si": 0.0, "Hf": 0.0, "Ce": 0.97, "Ac": 0.0}, "threshold_shift_V": -0.115, "largest_force_left_eV_per_angstrom": 0.211, "dopants": {"Ac": {"effective_coordination_number": 5.21, "oxygen_bond_angstrom": 2.516, "share_of_its_oxygens_on_Si": 0.4, "share_of_its_oxygens_on_Hf": 0.5}, "Ce": {"effective_coordination_number": 3.75, "oxygen_bond_angstrom": 2.146, "share_of_its_oxygens_on_Si": 0.33, "share_of_its_oxygens_on_Hf": 0.56}}, "Si_O_Si_bridges": 45, "oxygens_on_one_Si": 6, "O_O_bonds": 0}, "HSE06_on_that_structure": {"vacuum_step_hafnia_less_silica_eV": -1.639, "slab_gap_eV": 3.257}, "structure_from_the_learned_potentials": {"cell_angstrom": [10.5, 10.5, 28.0], "elements": "O O Si O Si O Si O O O O Si O Si O O Si O O O O O O Si O O O O Si O O O Si Si Si O O Si O O Si O Si O O Si Si O O Si O Si Si O Si Si O O O O O O O O O O O Si O O Si Si O O Hf Hf O O O Hf Hf O O O O Hf Hf O Hf O Hf Hf O O O O O O O Hf Hf O O O O O O O O O Hf Hf O O O Hf Hf O O Hf O Hf O O O O Hf O Hf Hf O Hf Hf O O O O O Hf O Hf O O O O O O Ce O Ac O Ce Ac O O", "tags": "00001100111011010101000000110000100001011011001110101111010001100100101011122122111212212221211121221111211112211212122221222111222112221212122111111111111", "positions_angstrom": [[2.664, 7.051, 7.437], [5.564, 3.476, 7.908], [6.219, 0.589, 6.938], [2.446, 10.055, 8.848], [4.897, 4.271, 11.753], [6.594, 10.374, 10.302], [6.163, 3.412, 6.408], [1.375, 8.033, 5.404], [8.536, 9.347, 11.698], [6.748, 6.525, 9.976], [0.08, 7.354, 12.261], [8.824, 4.387, 7.226], [4.821, 5.926, 11.784], [7.535, 0.814, 14.086], [7.292, 1.156, 8.05], [0.596, 5.327, 10.709], [5.41, 6.345, 5.914], [4.202, 7.234, 9.708], [6.736, 7.254, 5.605], [0.167, 9.689, 10.077], [0.376, 8.959, 7.655], [8.032, 5.595, 7.906], [9.531, 3.603, 8.466], [0.558, 3.048, 8.488], [3.46, 4.846, 8.486], [6.916, 9.828, 6.204], [3.976, 3.848, 12.994], [6.986, 2.422, 10.467], [0.179, 8.973, 6.057], [4.008, 6.889, 5.22], [3.392, 2.081, 8.508], [5.607, 4.732, 5.59], [0.165, 3.868, 11.232], [7.649, 8.38, 6.396], [3.836, 6.4, 8.364], [9.908, 4.815, 6.085], [5.872, 1.86, 5.941], [9.734, 10.375, 11.139], [5.21, 6.528, 7.513], [1.39, 7.6, 9.784], [7.625, 3.08, 11.803], [7.77, 8.082, 8.006], [5.433, 7.042, 10.76], [9.318, 7.0, 9.854], [9.162, 8.438, 5.758], [3.307, 0.58, 7.886], [7.994, 6.806, 8.975], [0.116, 0.324, 12.38], [6.476, 4.144, 12.205], [0.934, 4.253, 5.98], [9.008, 3.853, 11.436], [4.21, 3.451, 8.772], [7.463, 1.099, 9.669], [6.624, 10.397, 13.062], [1.18, 9.044, 9.047], [6.902, 9.582, 11.695], [0.987, 2.714, 5.358], [4.528, 3.556, 10.368], [1.383, 4.032, 7.509], [1.86, 5.415, 5.346], [4.829, 0.07, 7.634], [0.841, 2.9, 10.08], [8.979, 0.989, 10.222], [2.594, 0.757, 6.431], [7.766, 3.491, 6.426], [7.875, 2.172, 13.15], [0.278, 0.039, 5.55], [2.464, 6.873, 5.817], [5.898, 8.31, 11.65], [0.528, 1.597, 7.74], [0.214, 6.903, 10.722], [1.073, 1.298, 6.21], [5.462, 6.85, 15.388], [0.658, 6.9, 15.176], [8.448, 5.32, 18.614], [2.388, 8.747, 22.359], [0.917, 8.75, 20.966], [9.897, 8.811, 17.028], [8.888, 8.758, 20.758], [2.39, 1.745, 22.359], [8.611, 8.793, 18.59], [10.043, 10.427, 19.116], [9.963, 7.012, 19.057], [1.242, 10.498, 22.78], [8.618, 7.413, 14.349], [2.389, 5.243, 22.357], [10.305, 3.496, 21.244], [1.697, 5.438, 17.701], [7.642, 5.248, 22.343], [3.687, 6.996, 22.729], [5.052, 6.997, 21.253], [3.45, 1.731, 18.608], [3.685, 10.496, 22.734], [10.007, 3.544, 19.074], [1.103, 10.096, 15.378], [4.674, 8.965, 17.063], [8.888, 1.747, 20.761], [6.764, 5.375, 17.424], [0.92, 5.246, 20.96], [5.049, 10.497, 21.256], [3.412, 5.048, 18.674], [7.214, 8.76, 16.988], [4.84, 0.013, 19.112], [4.475, 6.964, 18.888], [3.634, 8.751, 20.773], [6.708, 0.92, 15.474], [9.552, 5.401, 16.971], [4.837, 3.535, 19.096], [0.596, 3.71, 15.479], [6.164, 8.748, 20.96], [5.053, 3.496, 21.253], [0.823, 3.432, 17.426], [10.067, 1.64, 17.128], [6.166, 1.745, 20.967], [7.428, 7.146, 18.917], [10.307, 6.997, 21.242], [3.502, 8.91, 18.691], [8.939, 7.0, 22.711], [6.496, 10.495, 22.778], [7.641, 8.748, 22.345], [8.892, 5.249, 20.758], [5.975, 7.233, 17.294], [1.242, 3.497, 22.78], [8.937, 0.0, 22.722], [3.638, 1.744, 20.773], [4.894, 1.728, 17.172], [0.857, 10.389, 17.342], [2.044, 1.778, 17.006], [7.643, 1.746, 22.349], [10.304, 0.0, 21.246], [3.686, 3.493, 22.729], [6.039, 10.491, 17.138], [8.849, 1.73, 18.692], [6.166, 5.248, 20.959], [6.497, 3.501, 22.774], [1.244, 6.994, 22.774], [7.526, 0.214, 18.498], [8.936, 3.499, 22.714], [0.489, 6.979, 17.159], [3.638, 5.243, 20.773], [5.908, 3.529, 17.144], [0.92, 1.748, 20.964], [6.498, 6.999, 22.773], [7.582, 3.214, 18.268], [4.203, 4.709, 16.85], [1.884, 8.368, 17.692], [6.125, 3.901, 15.197], [10.021, 8.738, 14.139], [0.644, 3.595, 12.728], [9.732, 5.261, 14.259], [8.993, 0.264, 14.484], [4.649, 5.184, 14.625], [0.823, 1.665, 14.224], [2.286, 3.374, 18.95], [2.297, 0.061, 18.829]]}, "structure_after_r2SCAN": {"cell_angstrom": [10.5, 10.5, 28.0], "elements": "O O Si O Si O Si O O O O Si O Si O O Si O O O O O O Si O O O O Si O O O Si Si Si O O Si O O Si O Si O O Si Si O O Si O Si Si O Si Si O O O O O O O O O O O Si O O Si Si O O Hf Hf O O O Hf Hf O O O O Hf Hf O Hf O Hf Hf O O O O O O O Hf Hf O O O O O O O O O Hf Hf O O O Hf Hf O O Hf O Hf O O O O Hf O Hf Hf O Hf Hf O O O O O Hf O Hf O O O O O O Ce O Ac O Ce Ac O O", "tags": "00001100111011010101000000110000100001011011001110101111010001100100101011122122111212212221211121221111211112211212122221222111222112221212122111111111111", "positions_angstrom": [[2.664, 7.051, 7.437], [5.564, 3.476, 7.908], [6.219, 0.589, 6.938], [2.446, 10.055, 8.848], [4.863, 4.276, 11.752], [6.63, 10.413, 10.279], [6.163, 3.412, 6.408], [1.375, 8.033, 5.404], [8.574, 9.511, 11.735], [6.729, 6.483, 9.961], [0.116, 7.272, 12.19], [8.824, 4.387, 7.226], [4.792, 5.954, 11.796], [7.449, 0.948, 13.94], [7.292, 1.156, 8.05], [0.577, 5.335, 10.456], [5.41, 6.345, 5.914], [4.202, 7.239, 9.709], [6.736, 7.254, 5.605], [0.187, 9.783, 10.116], [0.376, 8.959, 7.655], [8.032, 5.595, 7.906], [9.531, 3.603, 8.466], [0.558, 3.048, 8.488], [3.46, 4.846, 8.486], [6.916, 9.828, 6.204], [3.903, 3.859, 12.98], [6.968, 2.509, 10.326], [0.179, 8.973, 6.057], [4.008, 6.889, 5.22], [3.392, 2.081, 8.508], [5.607, 4.732, 5.59], [0.132, 3.932, 11.101], [7.649, 8.38, 6.396], [3.836, 6.4, 8.364], [9.908, 4.815, 6.085], [5.872, 1.86, 5.941], [9.785, 10.547, 11.17], [5.21, 6.528, 7.513], [1.376, 7.658, 9.762], [7.612, 3.159, 11.662], [7.77, 8.082, 8.006], [5.444, 7.052, 10.75], [9.279, 7.065, 9.853], [9.162, 8.438, 5.758], [3.307, 0.58, 7.886], [7.976, 6.804, 8.969], [0.169, 0.532, 12.403], [6.448, 4.181, 12.093], [0.934, 4.253, 5.98], [8.985, 3.952, 11.308], [4.21, 3.451, 8.772], [7.485, 1.143, 9.648], [6.502, 10.476, 12.991], [1.149, 9.102, 9.058], [6.924, 9.638, 11.679], [0.987, 2.714, 5.358], [4.472, 3.55, 10.379], [1.383, 4.032, 7.509], [1.86, 5.415, 5.346], [4.829, 0.07, 7.634], [0.856, 2.879, 10.065], [9.0, 1.103, 10.213], [2.594, 0.757, 6.431], [7.766, 3.491, 6.426], [7.863, 2.2, 12.943], [0.278, 0.039, 5.55], [2.464, 6.873, 5.817], [5.964, 8.321, 11.609], [0.528, 1.597, 7.74], [0.208, 6.905, 10.641], [1.073, 1.298, 6.21], [5.374, 7.218, 15.153], [0.796, 7.292, 14.988], [8.497, 5.672, 18.316], [2.373, 9.149, 22.083], [0.903, 9.152, 20.69], [9.936, 9.201, 16.757], [8.874, 9.16, 20.483], [2.375, 2.147, 22.083], [8.63, 9.201, 18.295], [10.051, 10.838, 18.838], [9.966, 7.392, 18.78], [1.228, 10.9, 22.504], [8.712, 7.686, 14.253], [2.374, 5.645, 22.081], [10.291, 3.898, 20.968], [1.752, 5.887, 17.51], [7.628, 5.651, 22.067], [3.672, 7.398, 22.453], [5.037, 7.4, 20.978], [3.457, 2.142, 18.338], [3.671, 10.898, 22.458], [9.993, 3.955, 18.835], [1.164, 10.581, 15.123], [4.683, 9.356, 16.804], [8.874, 2.15, 20.485], [6.807, 5.761, 17.128], [0.906, 5.648, 20.684], [5.035, 10.899, 20.98], [3.443, 5.451, 18.429], [7.214, 9.171, 16.733], [4.85, 0.414, 18.844], [4.515, 7.362, 18.636], [3.62, 9.153, 20.497], [6.594, 1.349, 15.25], [9.706, 5.628, 16.728], [4.851, 3.933, 18.833], [1.067, 4.128, 15.186], [6.15, 9.151, 20.684], [5.038, 3.899, 20.977], [0.868, 3.869, 17.128], [10.124, 2.112, 16.881], [6.152, 2.148, 20.691], [7.468, 7.528, 18.613], [10.293, 7.4, 20.966], [3.503, 9.306, 18.414], [8.925, 7.403, 22.436], [6.482, 10.898, 22.502], [7.627, 9.151, 22.069], [8.878, 5.652, 20.482], [6.007, 7.624, 17.035], [1.227, 3.9, 22.504], [8.923, 0.402, 22.446], [3.624, 2.146, 20.497], [4.896, 2.141, 16.921], [0.873, 10.848, 17.053], [2.12, 2.165, 16.715], [7.629, 2.148, 22.073], [10.289, 0.402, 20.97], [3.672, 3.895, 22.453], [6.03, 10.886, 16.932], [8.872, 2.149, 18.415], [6.152, 5.651, 20.683], [6.482, 3.903, 22.498], [1.23, 7.397, 22.499], [7.552, 0.619, 18.239], [8.922, 3.901, 22.438], [0.542, 7.376, 16.926], [3.624, 5.646, 20.497], [5.913, 3.929, 16.805], [0.906, 2.151, 20.688], [6.484, 7.402, 22.497], [7.598, 3.584, 17.911], [4.189, 5.089, 16.605], [1.906, 8.774, 17.423], [5.979, 4.373, 14.889], [10.065, 9.11, 14.031], [0.66, 3.766, 12.585], [9.869, 5.588, 14.026], [8.777, 0.265, 14.458], [4.419, 5.625, 14.426], [1.733, 2.121, 13.927], [2.284, 3.776, 18.663], [2.315, 0.464, 18.548]]}, "run_times": ["melt and quench of 2 cells with the learned potential PET-MAD, 64 runs (155 atoms): 1,849 to 4,348 s each on 4 vCPUs (AMD EPYC, Intel Xeon).", "r²SCAN relaxation, 128 runs (155 atoms): 403 to 8,822 s each on 16 vCPUs (AMD EPYC, Intel Xeon).", "HSE06 single point, 4 runs (155 atoms): 722 to 1,228 s each on 16 vCPUs (AMD EPYC, Intel Xeon)."]}